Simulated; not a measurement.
{"molecule": "Nb(NMe2)", "what": "How (dimethylamido)niobium ionises, takes up an electron and breaks into ions, in the gas", "formula": "C2H6NNb", "ligands": {"NMe2": "dimethylamido"}, "about": "Each species is calculated as one molecule in vacuum, in its lowest form found. Molecules are chosen to fill series, and some have never been made.", "series": ["The ions of M(NMe2), in the gas", "The ions of NbX, in the gas", "The ions of Nb(NMe2)ₙ, in the gas", "Ions by the loss of NMe2 from M(NMe2), in the gas", "Ions by the loss of X from NbX, in the gas", "Ions by the loss of NMe2 from Nb(NMe2)ₙ, in the gas"], "method": {"program": "PySCF 2.15.1, with density fitting. Our own code converges most of its orbitals, by direct minimisation, moves the atoms, and does some of its sums in a faster order.", "structures": "Relaxed in ωB97X-D3(BJ) and def2-TZVP (def2-SVP on C and H past 12 atoms), with core potentials beyond Kr, and with diffuse s and p functions for an anion. Differences of its forces gave the harmonic vibrations. Hirshfeld's charges and spins rest on spherical, spin-restricted Hartree–Fock atoms in their ground configurations, with fractional fillings.", "search": "A neutral's shapes, conformers and spins were searched with the learned potential OrbMol-v2, and then with DFT. Each ion was relaxed in its likely spins, first in def2-SVP, from the neutral's structure, from forms that the potential proposed and, with up to 8 atoms, from stretched and bent ones. NMe2⁺ also started with a hydrogen moved on to the radical's N, O or S. An ion is given in the lowest form that any start reached, even if its bonds changed. Other isomers weren't searched for, and may lie lower.", "energies": "Differences of single points on those structures, with all electrons and scalar relativity (X2C), in x2c-TZVPPall with diffuse s, p and d functions (on H, x2c-TZVPall with a diffuse s). Each electronic state is the lowest found in ωB97X-D3(BJ), and the other methods start from it. Open shells are unrestricted, and so is a singlet where that was found to lower it. The main method is ωB97M-V, whose VV10 term is added after convergence, and B2GP-PLYP is a double hybrid. Each species has the spin that is lowest in ωB97M-V, unless all three other functionals put another lower. PBE0, and r²SCAN more so, tend to spread a hole or an extra electron too widely, which makes such ions too stable. An anion counts only if it holds its electron, in ωB97M-V and at its own structure, since the energy of one that doesn't depends on the basis.", "CCSD(T)": "On BHandHLYP's determinant of the same state, in x2c-QZVPPall with diffuse s to f functions (on H, x2c-TZVPPall with diffuse s and p). The empty orbitals are cut to the natural ones with fillings over about 10⁻⁴, and MP2 adds the rest. The valence is correlated, with the outer core of groups 1 to 12 and the filled d shell of groups 13 and 14. It isn't extrapolated to a complete basis.", "shared_terms": "Every method's value includes the same spin–orbit shift, from two-component X2C with Boettger's screening, in a split-valence basis, with 30% exact and 70% non-collinear Slater exchange, whose spin part is scaled where a transition metal's spin would otherwise change. In tests that scaling itself lowered a state by up to 0.14 eV (2% of an ionisation energy), and which states had it isn't recorded. The shift can also miss much of a degenerate level's lowering, which matters most in small radicals of heavy metals. Adiabatic values and thresholds are for 0 K, with the same unscaled zero-point energies. Vertical ones have none. An affinity is positive where the anion lies below the neutral.", "neutrals_whose_search_was_refined_in_PBE0-D3(BJ)_in_dft": ["NMe2"]}, "checks_against_measurements": ["On 24 measured vertical ionisation energies of transition metals' compounds (d⁰ and d¹⁰ halides and oxides, metallocenes and two carbonyls), ωB97M-V is off by a mean of 0.22 eV (2.3%), which passes the limit of 5% that was set beforehand, as do its trends. It had no case like this one, so this counts as unchecked.", "On 23 measured adiabatic ionisation energies of transition metals' compounds (small oxides, carbonyls, Cp compounds and three monofluorides), ωB97M-V is off by a mean of 0.22 eV (2.9%), which passes the limit of 5% that was set beforehand, as do its trends. It had no case like this one, so this counts as unchecked.", "On 36 measured adiabatic electron affinities of transition metals' compounds (mostly oxides and carbonyls, with only two halides), ωB97M-V is off by a mean of 0.20 eV (9.8%), which passes the limit of 12% that was set beforehand, as do its trends. It had no case like this one, so this counts as unchecked.", "On 14 measured vertical detachment energies (two thirds of them of metal halides' closed-shell anions), ωB97M-V is off by a mean of 0.13 eV (2.7%), but that is too few to judge. It gave no value for 1 more. Its mean signed error is -2.0%, and its largest is 0.22 eV. Its differences between related molecules are 17% off, and 5 of the 5 that are clearly not zero have the right sign. The other methods' mean errors are PBE0-D3(BJ) 11.1% on 14, r²SCAN-D4 15.0% on 14, B2GP-PLYP-D3(BJ) 5.4% on 14, CCSD(T) 1.2% on 14.", "On 16 measured thresholds of dissociative ionisation (of halomethanes, three hydrides and three carbonyls), ωB97M-V is off by a mean of 0.25 eV (2.1%), which passes the limit of 3% that was set beforehand, as do its trends. It had no case like this one, so this counts as unchecked.", "Vertical affinities and the other thresholds have no check of their own."], "check_of_the_search": "120 of these molecules, of up to 25 atoms, were drawn at random and calculated again from other starts, with twice the search. Of 63 main-group ones, 59 kept their ionisation energies and adiabatic affinity within 0.05 eV (about 0.5% of an ionisation energy), and in 1 a value changed by over 0.2 eV or only one search found the ion. Of 57 with a transition metal, 54 kept their ionisation energies and adiabatic affinity within 0.05 eV (about 0.5% of an ionisation energy), and in none a value changed by over 0.2 eV or only one search found the ion.", "check_in_a_second_code": "Psi4 1.11 repeated ωB97M-V's single points for 56 small molecules drawn at random, from its own first guess and with no search for the electronic state. Of 99 adiabatic ionisation energies and affinities, 88 agree within 0.02 eV (about 0.2% of an ionisation energy, or 1% of an affinity), and 9 differ by over 0.1 eV. In 8 of those Psi4's total energies are the higher, as they would be if it stopped in a higher state. The median difference is 0.3 meV. ", "doubts": ["One determinant may give only part of the spin–orbit lowering of the free Nb⁺, so thresholds that produce it may be too high.", "One determinant may give only part of the spin–orbit lowering of the free Nb⁻, so thresholds that produce it may be too high.", "Some of these results are doubtful; see the notes after them."], "ionisation": {"vertical_ionisation_energy": {"eV": {"ωB97M-V": 6.13, "PBE0-D3(BJ)": 6.28, "r²SCAN-D4": 6.35, "B2GP-PLYP-D3(BJ)": 6.17, "CCSD(T)": 6.29}, "agreement": "They agree on its sign, and span 0.22 eV (4% of ωB97M-V's).", "of_which_eV": {"spin–orbit": -0.02}}, "adiabatic_ionisation_energy": {"eV": {"ωB97M-V": 5.95, "PBE0-D3(BJ)": 6.07, "r²SCAN-D4": 6.11, "B2GP-PLYP-D3(BJ)": 5.94, "CCSD(T)": 6.01}, "agreement": "They agree on its sign, and span 0.17 eV (3% of ωB97M-V's).", "of_which_eV": {"zero-point": 0.01, "spin–orbit": 0.0}}, "the_ion's_relaxation_from_the_neutral's_structure_in_ωB97M-V_eV": -0.22, "the_orbital_that_is_emptied_in_ωB97M-V": {"percent_on": {"Nb 5s": 74, "Nb 4d": 21, "beyond the free atoms' filled and partly filled shells": 4}, "rms_radius_Å": 2.0, "without_that_electron_it_is_a": "quartet"}}, "attachment": {"vertical_electron_affinity": {"eV": {"ωB97M-V": 0.54, "PBE0-D3(BJ)": 0.33, "r²SCAN-D4": 0.31, "B2GP-PLYP-D3(BJ)": 0.43, "CCSD(T)": 0.66}, "agreement": "They agree on its sign, and span 0.35 eV (65% of ωB97M-V's).", "of_which_eV": {"spin–orbit": 0.0}}, "adiabatic_electron_affinity": {"eV": {"ωB97M-V": 0.59, "PBE0-D3(BJ)": 0.37, "r²SCAN-D4": 0.34, "B2GP-PLYP-D3(BJ)": 0.47, "CCSD(T)": 0.7}, "agreement": "They agree on its sign, and span 0.36 eV (61% of ωB97M-V's).", "of_which_eV": {"zero-point": 0.02, "spin–orbit": 0.0}}, "anion's_vertical_detachment_energy": {"eV": {"ωB97M-V": 0.59, "PBE0-D3(BJ)": 0.37, "r²SCAN-D4": 0.34, "B2GP-PLYP-D3(BJ)": 0.48, "CCSD(T)": 0.71}, "agreement": "They agree on its sign, and span 0.37 eV (63% of ωB97M-V's).", "of_which_eV": {"spin–orbit": 0.0}}, "the_ion's_relaxation_from_the_neutral's_structure_in_ωB97M-V_eV": -0.03, "the_extra_electron's_orbital_in_the_relaxed_anion_in_ωB97M-V": {"percent_on": {"Nb 5s": 86, "beyond the free atoms' filled and partly filled shells": 9}, "rms_radius_Å": 2.9, "without_that_electron_it_is_a": "quintet"}}, "breaking": {"a_threshold_is": "The least energy that an electron has to bring, for two parts at rest in their lowest forms. An ion can appear later than that, since no barrier or rate of breaking is calculated, and attachment happens only at the molecule's resonances, which aren't calculated either. A negative threshold means that the step gives out energy. To break a bond into neutrals or an ion pair, an electron usually has to excite the molecule first, which can take several eV more than the energy given. Only the breaks that are listed were calculated, and another, such as one within a ligand or the loss of H2 or HX, may need less.", "breaks": [{"parts": [{"species": "Nb", "name": "niobium atom", "spins": {"Nb": "sextet", "Nb⁺": "quintet", "Nb⁻": "quintet"}, "in_ωB97M-V_eV": {"adiabatic ionisation energy": 6.59, "adiabatic electron affinity": 0.7}}, {"species": "NMe2", "name": "dimethylaminyl radical", "spins": {"NMe2": "doublet", "NMe2⁺": "singlet", "NMe2⁻": "singlet"}, "in_ωB97M-V_eV": {"adiabatic ionisation energy, to NMe2⁺ (rearranged)": 5.76, "adiabatic electron affinity": 0.47}, "notes": ["NMe2⁺ has 1 stretched or broken C–H bond (1.97 Å) and 1 new N–H contact at a bonding distance (1.02 Å).", "In the search's def2-SVP, the lowest form with the neutral's bonds is a triplet 3.2 eV higher, which may not be a minimum."]}], "thresholds": [{"bond dissociation energy at 0 K": "Nb(NMe2) → Nb + NMe2", "eV": {"ωB97M-V": 3.35, "PBE0-D3(BJ)": 3.37, "r²SCAN-D4": 3.34, "B2GP-PLYP-D3(BJ)": 3.58, "CCSD(T)": 3.57}, "agreement": "They agree on its sign, and span 0.24 eV (7% of ωB97M-V's).", "of_which_eV": {"zero-point": -0.1, "spin–orbit": -0.01}}, {"dissociative ionisation": "e⁻ + Nb(NMe2) → Nb⁺ + NMe2 + 2 e⁻", "eV": {"ωB97M-V": 9.93, "PBE0-D3(BJ)": 10.25, "r²SCAN-D4": 10.41, "B2GP-PLYP-D3(BJ)": 10.25, "CCSD(T)": 10.33}, "agreement": "They agree on its sign, and span 0.48 eV (5% of ωB97M-V's).", "of_which_eV": {"zero-point": -0.1, "spin–orbit": -0.02}, "dissociation_energy_of_Nb(NMe2)⁺_into_these_in_ωB97M-V_eV": 3.99}, {"dissociative ionisation": "e⁻ + Nb(NMe2) → Nb + NMe2⁺ (rearranged) + 2 e⁻", "eV": {"ωB97M-V": 9.1, "PBE0-D3(BJ)": 9.26, "r²SCAN-D4": 9.33, "B2GP-PLYP-D3(BJ)": 9.32, "CCSD(T)": 9.3}, "agreement": "They agree on its sign, and span 0.23 eV (3% of ωB97M-V's).", "of_which_eV": {"zero-point": 0.05, "spin–orbit": -0.01}, "dissociation_energy_of_Nb(NMe2)⁺_into_these_in_ωB97M-V_eV": 3.15}, {"dissociative attachment": "e⁻ + Nb(NMe2) → Nb⁻ + NMe2", "eV": {"ωB97M-V": 2.65, "PBE0-D3(BJ)": 2.88, "r²SCAN-D4": 2.87, "B2GP-PLYP-D3(BJ)": 2.9, "CCSD(T)": 2.72}, "agreement": "They agree on its sign, and span 0.25 eV (9% of ωB97M-V's).", "of_which_eV": {"zero-point": -0.1, "spin–orbit": -0.01}, "dissociation_energy_of_Nb(NMe2)⁻_into_these_in_ωB97M-V_eV": 3.24}, {"dissociative attachment": "e⁻ + Nb(NMe2) → Nb + NMe2⁻", "eV": {"ωB97M-V": 2.88, "PBE0-D3(BJ)": 2.98, "r²SCAN-D4": 2.94, "B2GP-PLYP-D3(BJ)": 3.12, "CCSD(T)": 3.06}, "agreement": "They agree on its sign, and span 0.24 eV (8% of ωB97M-V's).", "of_which_eV": {"zero-point": -0.18, "spin–orbit": -0.01}, "dissociation_energy_of_Nb(NMe2)⁻_into_these_in_ωB97M-V_eV": 3.47}, {"ion pair": "e⁻ + Nb(NMe2) → Nb⁻ + NMe2⁺ (rearranged) + e⁻", "eV": {"ωB97M-V": 8.4, "PBE0-D3(BJ)": 8.77, "r²SCAN-D4": 8.86, "B2GP-PLYP-D3(BJ)": 8.63, "CCSD(T)": 8.45}, "agreement": "They agree on its sign, and span 0.46 eV (5% of ωB97M-V's).", "of_which_eV": {"zero-point": 0.05, "spin–orbit": -0.01}}]}], "notes": ["In ωB97M-V the lowest dissociative ionisation here is e⁻ + Nb(NMe2) → Nb + NMe2⁺ (rearranged) + 2 e⁻, at 9.10 eV. It's the lowest in the other methods too.", "Of the thresholds given, the lowest whose ion keeps its own bonds is e⁻ + Nb(NMe2) → Nb⁺ + NMe2 + 2 e⁻, at 9.93 eV.", "In ωB97M-V the lowest dissociative attachment here is e⁻ + Nb(NMe2) → Nb⁻ + NMe2, at 2.65 eV. It's the lowest in the other methods too."]}, "structures": [{"species": "Nb(NMe2)", "spin": "quintet", "⟨S²⟩_in_ωB97M-V": 6.02, "spins_relaxed": ["singlet", "triplet", "quintet"], "electronic_energies_of_other_low_spins_over_this_one_eV": {"triplet": {"ωB97M-V": 0.41, "PBE0-D3(BJ)": 0.59, "r²SCAN-D4": 0.49, "B2GP-PLYP-D3(BJ)": 0.4, "note": "This is a mixture of spins (⟨S²⟩ is 2.53 in ωB97M-V), so the pure triplet's gap may differ much."}}, "starts_relaxed": {"by the learned potential": 42, "by DFT": 3}, "in_ωB97X-D3(BJ)": {"parts": [{"part": "Nb", "count": 1, "Hirshfeld_charge_e": 0.18, "Hirshfeld_spin": 3.89}, {"part": "NMe2", "count": 1, "distances_Å": {"Nb–N": 1.951}, "Hirshfeld_charge_e": -0.18, "Hirshfeld_spin": 0.11}], "zero_point_energy_eV": 2.217, "atoms_Å": "Nb 0.000 0.000 0.000; C 0.793 -0.155 -2.893; N 0.250 0.654 -1.821; C -0.088 2.001 -2.235; H 1.716 0.281 -3.299; H 0.077 -0.260 -3.721; H 1.028 -1.158 -2.523; H 0.792 2.541 -2.609; H -0.492 2.564 -1.386; H -0.846 2.000 -3.030"}}, {"species": "Nb(NMe2)⁺", "spin": "quartet", "⟨S²⟩_in_ωB97M-V": 3.78, "spins_relaxed": ["doublet", "quartet", "sextet"], "electronic_energies_of_other_low_spins_over_this_one_eV": {"doublet": {"ωB97M-V": 0.55, "PBE0-D3(BJ)": 0.6, "r²SCAN-D4": 0.52, "B2GP-PLYP-D3(BJ)": 0.53, "note": "This is a mixture of spins (⟨S²⟩ is 1.73 in ωB97M-V), so the pure doublet's gap may differ much."}}, "starts_relaxed": {"by the learned potential": 18, "by DFT": 5}, "in_ωB97X-D3(BJ)": {"parts": [{"part": "Nb", "count": 1, "Hirshfeld_charge_e": 0.85, "Hirshfeld_spin": 2.94}, {"part": "NMe2", "count": 1, "distances_Å": {"Nb–N": 1.873}, "Hirshfeld_charge_e": 0.15, "Hirshfeld_spin": 0.06}], "zero_point_energy_eV": 2.232, "atoms_Å": "Nb 0.000 0.000 0.000; C -1.748 -0.141 2.641; N -0.594 -0.221 1.763; C 0.678 -0.626 2.354; H -1.569 0.589 3.435; H -2.619 0.169 2.063; H -1.948 -1.116 3.093; H 0.644 -1.639 2.760; H 1.481 -0.648 1.565; H 1.031 0.084 3.105"}}, {"species": "Nb(NMe2)⁻", "spin": "quartet", "⟨S²⟩_in_ωB97M-V": 3.84, "spins_relaxed": ["doublet", "quartet", "sextet"], "starts_relaxed": {"by the learned potential": 24, "by DFT": 5}, "in_ωB97X-D3(BJ)": {"parts": [{"part": "Nb", "count": 1, "Hirshfeld_charge_e": -0.58, "Hirshfeld_spin": 2.9}, {"part": "NMe2", "count": 1, "distances_Å": {"Nb–N": 2.0}, "Hirshfeld_charge_e": -0.41, "Hirshfeld_spin": 0.1}], "zero_point_energy_eV": 2.193, "atoms_Å": "Nb 0.000 0.000 0.000; C 0.784 -0.133 -2.938; N 0.248 0.669 -1.868; C -0.091 2.004 -2.291; H 1.710 0.299 -3.358; H 0.070 -0.245 -3.773; H 1.022 -1.135 -2.566; H 0.787 2.553 -2.676; H -0.493 2.569 -1.444; H -0.853 2.006 -3.091"}}], "notes_on_the_results": {"doubts": ["ωB97M-V is 0.40 eV from CCSD(T) for e⁻ + Nb(NMe2) → Nb⁺ + NMe2 + 2 e⁻, so the main value is unsure.", "In the reference determinant of B2GP-PLYP-D3(BJ), Nb(NMe2)⁻ is a mixture of spins (⟨S²⟩ is 4.11, against 3.75 for a pure quartet), which makes B2GP-PLYP-D3(BJ) less sure.", "In the reference determinant of B2GP-PLYP-D3(BJ), Nb(NMe2)⁻ at the neutral's structure is a mixture of spins (⟨S²⟩ is 4.11, against 3.75 for a pure quartet), which makes B2GP-PLYP-D3(BJ) less sure."]}, "run_times": ["search over shapes, conformers and spins, with the learned potential OrbMol-v2 (10 atoms): 29 s on 4 vCPUs (AMD EPYC).", "ωB97X-D3(BJ) relaxations of a neutral species, with its vibrations, and its single points in four functionals and with spin–orbit coupling, and its ions at that structure, its Hartree–Fock orbitals and its dipole in small fields, in PySCF, 3 runs (1 to 10 atoms): 92 to 1,317 s each on 4 vCPUs (AMD EPYC).", "CCSD(T) in a quadruple-zeta basis, in PySCF, 6 runs (10 atoms): 579 to 1,599 s each on 8 vCPUs (AMD EPYC).", "search over the ions' shapes, conformers and spins, with the learned potential OrbMol-v2, 2 runs (9 to 10 atoms): 34 to 78 s each on 4 vCPUs (AMD EPYC).", "ωB97X-D3(BJ) relaxations of a cation, with its vibrations, and its single points in four functionals and with spin–orbit coupling, in PySCF, 3 runs (1 to 10 atoms): 37 to 1,146 s each on 4 vCPUs (AMD EPYC, Intel Xeon).", "ωB97X-D3(BJ) relaxations of an anion, with its vibrations, and its single points in four functionals and with spin–orbit coupling, in PySCF, 3 runs (1 to 10 atoms): 82 to 1,607 s each on 4 vCPUs (AMD EPYC).", "CCSD(T) in a quadruple-zeta basis, in PySCF, 6 runs (1 to 9 atoms): 15 to 250 s each on 4 vCPUs (AMD EPYC, Intel Xeon)."]}